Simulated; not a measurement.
{"formula": "Ba2RhPd4Sb3", "space_group": "P-4m2", "property": "Bader charges", "method": {"name": "r²SCAN, with Bader's analysis of the density", "program": "our DFT code", "known_error": "In our tests on over 100 crystals, our DFT code's and VASP's mean charges of an element differed by 0.01 e in the median, and by about 0.3 e at most, in perchlorates, where our DFT code's match a calculation with all the electrons."}, "notes": ["Sites are numbered by element in the order of the structure's list, and are given only where an element's atoms differ by 0.05 e or more.", "A Bader charge is not an oxidation state: in a salt it's usually smaller, and in an alloy it also counts how the atoms share the space.", "Our own script averages the atoms' charges, and gives any maximum of the density on a bond between two like atoms of a non-metal or metalloid to those atoms.", "Electrons between the atoms, as in an electride, count as an atom's unless the density has a maximum there.", "The values leave out spin–orbit coupling.", "The remaining notes are on the crystal's structure and ground state.", "The magnetic orders were compared without spin–orbit coupling, which is strong on Rh, and can change which is lowest.", "r²SCAN can give a metal moments that are too large, or that the real one lacks, and can choose the wrong order."], "caution": "The crystal's structure or ground state is in some doubt; see the notes after the results.", "structure": {"cell": {"a": 4.666, "c": 10.76}, "sites": [["Ba", "2g", 0, 0.5, 0.2443], ["Rh", "1a", 0, 0, 0], ["Pd", "1c", 0.5, 0.5, 0.5], ["Pd", "1d", 0, 0, 0.5], ["Pd", "2g", 0, 0.5, 0.8787], ["Sb", "1b", 0.5, 0.5, 0], ["Sb", "2g", 0, 0.5, 0.6258]], "relaxed_in": "r²SCAN", "starting_structure": "a calculated one from the Alexandria database"}, "values": {"mean_charges_e": {"Ba": 1.29, "Rh": -0.28, "Pd": -0.55, "Sb": -0.04}, "charges_of_unlike_sites_e": {"Pd1": -0.51, "Pd2": -0.51, "Pd3": -0.59, "Sb1": 0.0, "Sb2": -0.06}, "mean_basin_volumes_Å3": {"Ba": 25.3, "Rh": 21.3, "Pd": 21.6, "Sb": 25.3}}, "ground_state": {"method": "r²SCAN", "program": "our DFT code", "energy_above_hull_meV_per_atom": 119, "magnetic_order": "ferromagnetic", "kind_of_order_is_decided_in_this_method": false}, "notes_on_the_results": {"notes": ["The remaining notes are on the crystal's structure and ground state.", "The magnetic order is undecided, since the lowest states are too close to rank with confidence."]}, "run_times": {"this_property": ["Our DFT code, r²SCAN single point with Bader charges (10 atoms, 512 k-points, spin-polarised): 50 s on 16 vCPUs (AMD EPYC)."]}}